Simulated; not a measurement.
{"formula": "AlN", "space_group": "F-43m", "property": "the optical frequencies, with the atoms that move in each", "method": {"name": "lattice dynamics at Γ, starting from the crystal as relaxed in revPBE", "program": "our DFT code", "run_in": "revPBE", "as_run": ["Our DFT code calculated the vibrations at Γ by perturbation theory in revPBE, for the relaxed crystal."], "in_general": "The harmonic frequencies at the zone centre of the primitive cell are calculated in the ground state's own method and magnetic order, for a metal or an insulator. They leave out the longitudinal shift, anharmonicity and the rest of the zone, so they can't show that a crystal is stable. Against 15 or more crystals' measurements, r²SCAN's and HSE06's highest frequency was typically 2 or 3% off, more if soft. Our DFT code gives the force constants, or VASP the forces on displaced atoms, from which our own scripts take them. The scripts impose the crystal's symmetry and the acoustic sum rule, and find the modes."}, "notes": ["Our DFT code calculated the vibrations at Γ by perturbation theory in revPBE, for the relaxed crystal."], "values": {"lowest_optical_vibration_at_Γ_in_cm⁻¹": 626, "highest_vibration_at_Γ_without_the_longitudinal_shift_in_cm⁻¹": 626}, "structure": {"cell": {"a": 4.424}, "sites": [["Al", "4a", 0, 0, 0], ["N", "4c", 0.25, 0.25, 0.25]], "relaxed_in": "revPBE", "starting_structure": "a calculated one from the Materials Cloud three-dimensional crystals database, as copied in the data set Massive Atomic Diversity"}, "notes_on_the_results": {"notes": ["Optical vibrations at Γ in cm⁻¹: 626 (×3). Its kinetic energy is 66% N and 34% Al. In a polar crystal these are the transverse frequencies.", "Each element's frequency in cm⁻¹, if one of its atoms moved in every primitive cell, all in step, with the other atoms held, as a root mean square over sites and directions: Al 366 and N 508. That leaves out the forces between an atom and its own copies, the nearest 3.1 Å away, so an atom that moved alone could be far faster. The root mean square of all the frequencies at Γ, with the three acoustic ones as zero, is 442 cm⁻¹."]}, "run_times": {"this_calculation": ["Our DFT code, revPBE DFPT Γ-point phonons with their ground state (2 atoms, 432 k-points): 2 s on 4 vCPUs (Intel Xeon)."]}}